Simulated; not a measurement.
{"formula": "NiSnSb", "space_group": "Pmn2_1", "property": "relaxed structure and formation energy", "method": {"name": "r²SCAN", "program": "dft", "known_error": "On compounds other than oxides and halides in our tests, it missed measured formation enthalpies by 0.06 eV per atom and volumes by 1.6% on average. Its competing phases and elements may have used any of our builds. Put on one zero, their energies agreed within 0.13 meV per atom in nine of ten, but about one magnetic run in fifty ended in another state."}, "notes": ["A learned potential took the relaxation's first steps, and DFT finished it. No distortion of lower symmetry was looked for, except any that an order of spins or orbitals brings, so the crystal may be unstable against one.", "The values with spin–orbit coupling rest on a further run, with no atom moved. All the others leave it out.", "The hull is built from a list of measured and predicted phases of these elements, in the same method. Most of those were relaxed by a learned potential and then loosely by DFT, which in a few left the potential's cell as it was.", "In our tests the cohesive energies of 22 transition metals missed by 0.4 eV per atom on average, and a compound carries its elements' errors in proportion.", "The states at the Fermi level are averaged over about 0.1 eV.", "The formation energy is relative to ferromagnetic fcc Ni, grey Sn and rhombohedral Sb.", "Our list of phases has no other structure of this formula, so none was compared.", "r²SCAN puts grey tin, the reference for Sn, about 0.1 eV per atom too far below white tin, the metal (against the real difference in Mehl et al., arXiv:2010.07168). So a metal's formation energy can be about 0.1 eV too high for each Sn atom, as our fit to measured intermetallics also finds, with a wide scatter. That changes its energy above the hull only where elemental Sn is a competing phase."], "values": {"formation_energy_eV_per_atom": -0.141, "energy_above_hull_meV_per_atom": 36, "cohesive_energy_eV_per_atom": 3.63, "band_gap_eV": 0.0, "states_at_fermi_level_per_eV_per_atom": 0.29, "unenhanced_sommerfeld_coefficient_mJ_per_K2_per_mol_of_atoms": 0.69, "density_g_per_cm3": 7.95, "volume_Å3_per_atom": 20.82, "magnetic_order": "none", "formation_energy_with_spin_orbit_eV_per_atom": -0.138, "band_gap_with_spin_orbit_eV": 0.0, "states_at_fermi_level_with_spin_orbit_per_eV_per_atom": 0.3, "dimensions_of_bonding": 3, "is_polar": true, "nearest_neighbours_Å": {"Ni–Sb": 2.53, "Ni–Sn": 2.58}, "neighbours": {"Ni": "3 Sb (2 at 2.53 and 1 at 2.54 Å) and 3 Sn (1 at 2.58 and 2 at 2.60 Å)", "Sn": "3 Ni (1 at 2.58 and 2 at 2.60 Å) and 1 Sb at 2.92 Å", "Sb": "3 Ni (2 at 2.53 and 1 at 2.54 Å) and 1 Sn at 2.92 Å"}, "shortest_distances_of_other_pairs_Å": {"Ni–Ni": 3.57, "Sn–Sn": 3.57, "Sb–Sb": 3.57}, "lowest_mixture_of_other_formulas": [{"formula": "Ni2SnSb", "space_group": "Pmmn", "share_of_atoms": 0.444, "formation_energy_eV_per_atom": -0.254, "structure_is_by_analogy": true}, {"formula": "NiSb2", "space_group": "Pnnm", "share_of_atoms": 0.333, "formation_energy_eV_per_atom": -0.193, "structure_is_from": "the Materials Project"}, {"formula": "Sn", "share_of_atoms": 0.222}], "energy_above_that_mixture_meV_per_atom": 36}, "structure": {"cell": {"a": 3.569, "b": 5.374, "c": 6.513}, "sites": [["Ni", "2a", 0, 0.2386, 0], ["Sn", "2a", 0, 0.4594, 0.3519], ["Sb", "2a", 0, 0.046, 0.6436]], "relaxed_in": "r²SCAN", "before_relaxation": {"source": "a calculated one from the Alexandria database", "space_group": "Pmn2_1", "cell": {"a": 3.534, "b": 5.508, "c": 6.566}, "sites": [["Ni", "2a", 0, 0.2383, 0], ["Sn", "2a", 0, 0.4577, 0.3508], ["Sb", "2a", 0, 0.0488, 0.644]]}}, "notes_on_the_results": {"notes": ["The relaxed crystal is itself among the listed phases, one from Alexandria.", "No lower state came from starting with parallel spins."]}, "run_times": {"relaxation_and_ground_state": ["The learned potential PET-OMat, first guess at the structure, which DFT may not use (6 atoms): 10 s on 4 vCPUs (AMD EPYC).", "r²SCAN single point, 5 runs (6 atoms): from 12 s (240 k-points, light settings) to 20 s (240 k-points, spin-polarised, light settings) on 4 vCPUs (AMD EPYC), summing to 84 s.", "r²SCAN relaxation (6 atoms, 320 k-points, 9 steps): 40 s on 4 vCPUs (AMD EPYC).", "r²SCAN single point with band energies (6 atoms, 360 k-points, bands at 300 k-points): 11 s on 16 vCPUs (AMD EPYC).", "r²SCAN single point with density of states (6 atoms, 192 k-points, 1,536-point k-mesh for the density of states): 21 s on 4 vCPUs (AMD EPYC).", "r²SCAN+SOC single point with density of states (6 atoms, 192 k-points, 1,536-point k-mesh for the density of states): 35 s on 16 vCPUs (AMD EPYC).", "Together these used 23 vCPU-minutes."]}}